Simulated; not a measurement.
{"material": "amorphous HfO₂", "defect": "Bi in place of Hf", "method": "These results are calculated by density functional theory, in the hybrid HSE06 unless a key names another functional. The film is modelled by 6 periodic cells, with no surface, which were chosen from 12 for a low energy and a wide gap. First the learned potential PET-MAD-S 1.6 quenched them from the melt at about 70 K/ps, with springs to keep hot anions from pairing. r²SCAN then aged each by keeping whichever of over 100 local disturbances lowered it, and r²SCAN+rVV10 relaxed it to zero stress. Plain r²SCAN then relaxed its atoms once more. Each site is a random Hf atom of a cell. The film only relaxes about the defect, and isn't melted or annealed with it, so an impurity that was there during growth may be bonded otherwise. Our plane-wave PAW DFT code relaxed each charge at fixed volume and spin, first in r²SCAN (500 eV) from distorted starts and from the neighbouring charges' structures, and then in HSE06 (450 eV) from the best of those, at Γ. Spin–orbit coupling and zero-point motion are left out. Charged cells have Kumagai and Oba's correction, and vertical levels that of Gake et al., both in our own code, with the film's dielectric constants from perturbation theory in r²SCAN, at Γ in one to three of its cells.", "known_error": "In our tests, mostly on vacancies, H and main-group guests in oxides and nitrides, a site's thermodynamic level in HSE06 moved by 0.05 eV in VASP at the same structures (root mean square), by 0.2 in a cell four times as large, and by 0.2 with 60% more starts, which moved a mean of six sites by 0.1. Most hardly moved, and a few by 1 eV or more. Those starts moved HSE06's vertical levels by 0.4 eV, and formation energies in both HSE06 and r²SCAN by 0.2, apart from two sites in Si₃N₄. Where we compared them, HSE06's gaps of such cells lay from about 1.5 eV under measured ones (SiO₂ and AlN) to about 1 over (Nb₂O₅), so whether a level near an edge is in a real film's gap isn't settled.", "check_against_measurements": "In HSE06, eleven vertical levels in amorphous oxides were 0.9 eV from measured absorption, photoemission and detrapping energies (root mean square), which misses our bar of 0.6, though an absorption also has the attraction that these leave out. The error in a change was 1.2 eV, against 2.1 for predicting none. HSE06's thermodynamic levels in two silicate glasses failed against redox potentials in melts: under 80% of pairs were in order, and changes were worse than predicting none. A melt compensates each charge and these cells don't, and the errors follow the defect's charge, by about 1 eV for each unit.", "definitions": "A level is the Fermi level at which two relaxed charges are equal in energy, whatever barrier lies between them. A vertical level keeps the atoms of its first charge, and has no attraction between electron and hole. Each method's edges are its own highest filled and lowest empty levels of the same cell with nothing added. They can be tail states, and they and the film's own traps can lie on the miscoordinated atoms that a fast quench leaves. U is the level at which a charge gains an electron less that at which it loses one. It is given only at sites where every carrier is on or beside the defect, and the spin on the Bi changes in both steps with no bond between anions made or broken, so its mean needn't be the difference of the mean levels. A carrier counts as spread if under about half of it lies in a sphere of 15 atoms' volume. So small a cell can't hold a shallow, hydrogen-like state. A state with no unpaired electron is spin-restricted. Each method has its own state of each charge, which is the lowest that it found, except that one with a spread carrier has to be 0.7 eV lower to count, and one with a carrier trapped elsewhere 0.5 eV. Charges that weren't tried can be lower, as the film itself can trap further carriers. A bond is any contact within 0.45 Å of the covalent radii's sum that no third atom bridges at over 80°. Formation energies have the Fermi level at the method's own valence edge, and exchange atoms with rhombohedral Bi and hcp Hf. They leave out what the glass itself gained, where undoing the defect shows a gain. If the Bi held all the change, its formal valence would be the charge plus 4. An atom's spin or share is that in its Voronoi cell.", "charges_tried": ["+1", "0", "−1", "−2"], "site": "2 of 6", "place_angstrom": [9.34, 3.9, 4.69], "bonds_of_the_Hf_that_was_there_in_r2scan": "O at 2.03, O at 2.05, O at 2.08, O at 2.12, O at 2.19, O at 2.24, O at 2.27 Å", "the_host_cells_atoms_by_number_of_bonds_in_r2scan": {"Hf": {"6": 9, "7": 20, "8": 6, "9": 1}, "O": {"2": 1, "3": 37, "4": 32, "5": 2}}, "structure_before_relaxing_made_from_the_r2scan_host": {"lattice_angstrom": [[10.716, 0.198, -0.135], [0.195, 10.856, 0.181], [-0.131, 0.181, 10.721]], "positions_angstrom": {"Hf1": [1.67, 3.96, 5.41], "Hf2": [6.84, 9.04, 3.73], "Hf3": [1.4, 0.49, 5.13], "Hf4": [10.37, 1.7, 2.47], "Hf5": [6.75, 5.89, 2.44], "Hf6": [5.94, 1.47, 8.75], "Hf7": [9.3, 11.17, 10.78], "Hf8": [10.06, 5.91, 7.61], "Hf9": [2.89, 4.46, 9.14], "Hf10": [5.9, 4.32, 7.35], "Hf11": [5.94, 4.17, 10.67], "Hf12": [2.96, 1.64, 7.52], "Hf13": [10.06, 9.2, 4.92], "Hf14": [5.26, 6.97, 9.06], "Hf15": [3.14, 9.58, 9.57], "Hf16": [7.66, 6.71, 5.67], "Hf17": [6.6, 9.41, 0.5], "Hf18": [2.44, 4.19, 1.81], "Hf19": [4.82, 9.37, 6.46], "Hf20": [9.97, 4.2, 0.06], "Hf21": [1.61, 8.99, 2.24], "Hf22": [10.19, 6.52, 2.88], "Hf23": [7.77, 9.19, 8.01], "Hf24": [6.88, 1.93, 2.2], "Hf25": [0.23, 10.12, 8.13], "Hf26": [4.4, 6.13, 4.87], "Hf27": [4.11, 7.13, 1.28], "Hf28": [2.0, 7.46, 6.84], "Hf29": [1.72, 1.21, 0.14], "Hf30": [8.98, 7.84, 10.76], "Hf31": [9.47, 2.66, 7.6], "Hf32": [4.57, 2.64, 4.63], "Hf33": [1.31, 6.86, 10.36], "Hf34": [4.22, 10.75, 2.73], "Hf35": [7.54, 0.67, 5.51], "O36": [5.91, 6.32, 6.53], "O37": [1.08, 9.46, 6.24], "O38": [8.3, 10.36, 4.19], "O39": [10.89, 7.74, 1.1], "O40": [1.42, 5.94, 8.25], "O41": [3.9, 3.96, 0.49], "O42": [8.36, 4.91, 6.44], "O43": [4.77, 8.72, 10.52], "O44": [1.63, 2.27, 1.87], "O45": [2.92, 12.92, 5.52], "O46": [9.86, 4.17, 8.78], "O47": [5.77, 6.01, 0.48], "O48": [3.08, 4.05, 3.8], "O49": [10.38, 2.18, 0.23], "O50": [2.34, 2.45, 9.4], "O51": [8.77, 2.79, 3.06], "O52": [10.02, 6.48, 9.68], "O53": [5.26, 10.09, 4.49], "O54": [4.22, 5.5, 7.98], "O55": [8.57, 6.46, 1.55], "O56": [6.48, 1.84, 4.32], "O57": [3.57, 8.38, 7.98], "O58": [6.67, 10.97, 7.29], "O59": [7.33, 10.84, 9.79], "O60": [0.13, 5.08, 4.43], "O61": [7.0, 8.8, 5.87], "O62": [0.42, 2.4, 4.34], "O63": [8.83, 2.14, 5.75], "O64": [1.35, 4.74, 10.56], "O65": [10.68, 10.97, 4.02], "O66": [6.36, 8.0, 1.96], "O67": [7.37, 2.75, 7.96], "O68": [8.59, 9.35, 1.06], "O69": [3.64, 8.67, 2.54], "O70": [2.53, 3.62, 7.25], "O71": [4.54, 1.8, 2.78], "O72": [8.55, 0.98, 1.52], "O73": [10.65, 4.05, 6.44], "O74": [2.51, 5.83, 5.66], "O75": [3.22, 0.0, 0.67], "O76": [6.55, 5.36, 8.98], "O77": [4.63, 5.95, 2.85], "O78": [8.79, 7.82, 4.11], "O79": [1.26, 8.44, 8.75], "O80": [4.18, 0.38, 8.78], "O81": [0.54, 10.55, 1.32], "O82": [3.32, 10.74, 6.54], "O83": [2.19, -0.24, 3.37], "O84": [8.21, 5.38, 3.88], "O85": [5.37, 4.34, 5.25], "O86": [2.31, 6.24, 1.68], "O87": [6.34, 3.89, 2.11], "O88": [6.27, 7.04, 4.18], "O89": [4.9, 2.24, 6.76], "O90": [5.87, 8.63, 8.04], "O91": [10.81, 4.87, 1.8], "O92": [6.27, 1.91, 0.17], "O93": [0.72, 1.14, 7.0], "O94": [8.09, 4.01, 0.23], "O95": [6.27, 10.57, 2.16], "O96": [10.72, 7.36, 6.23], "O97": [2.37, 8.43, 0.4], "O98": [3.75, 7.97, 5.53], "O99": [9.25, 10.14, 6.7], "O100": [8.51, 7.34, 7.49], "O101": [0.61, 8.02, 3.7], "O102": [9.55, 9.42, 9.36], "O103": [4.92, 3.32, 8.99], "O104": [7.22, 8.08, 9.89], "O105": [3.35, 6.57, 10.04], "O106": [1.63, 10.9, 9.43], "O107": [9.58, 1.03, 8.72], "Bi108": [9.34, 3.9, 4.69]}}, "gap_in_hse06_ev": 5.43, "gap_in_r2scan_ev": 4.33, "levels": [{"charges": "+1/0", "above_valence_edge_in_hse06_ev": 1.94, "below_conduction_edge_in_hse06_ev": 3.5, "above_valence_edge_in_r2scan_ev": 1.14}, {"charges": "0/−1", "above_valence_edge_in_hse06_ev": 1.65, "below_conduction_edge_in_hse06_ev": 3.78, "above_valence_edge_in_r2scan_ev": 1.0}, {"charges": "−1/−2", "above_valence_edge_in_hse06_ev": 5.29, "below_conduction_edge_in_hse06_ev": 0.15, "above_valence_edge_in_r2scan_ev": 4.46}, {"charges": "+1/−1", "above_valence_edge_in_hse06_ev": 1.79, "below_conduction_edge_in_hse06_ev": 3.64, "above_valence_edge_in_r2scan_ev": 1.07}], "vertical_levels": [{"from_charge": "+1", "to_charge": "0", "above_valence_edge_in_hse06_ev": 3.12, "below_conduction_edge_in_hse06_ev": 2.31}, {"from_charge": "0", "to_charge": "+1", "above_valence_edge_in_hse06_ev": 0.83, "below_conduction_edge_in_hse06_ev": 4.6}, {"from_charge": "0", "to_charge": "−1", "above_valence_edge_in_hse06_ev": 2.69, "below_conduction_edge_in_hse06_ev": 2.74}, {"from_charge": "−1", "to_charge": "0", "above_valence_edge_in_hse06_ev": 0.72, "below_conduction_edge_in_hse06_ev": 4.72}, {"from_charge": "−2", "to_charge": "−1", "above_valence_edge_in_hse06_ev": 3.72, "below_conduction_edge_in_hse06_ev": 1.72}], "u_by_charge_in_hse06_ev": {"0": -0.29, "−1": 3.64}, "states_in_hse06": [{"charge": "+1", "unpaired_electrons": 0, "lowest_of_the_charges_tried_at_fermi_levels": "below 1.79 eV", "formation_energy_in_r2scan_ev": 8.01, "correction_included_in_hse06_ev": 0.03, "bonds_of_the_added_Bi": "O at 2.04, O at 2.07, O at 2.10, O at 2.13, O at 2.15, O at 2.25, O at 2.29 Å", "unpaired_electrons_tried_in_either_method": [0], "starts": {"HSE06": 1, "r²SCAN": 13}, "largest_force_ev_per_angstrom": 0.017, "relaxed_positions_of_atoms_that_moved_over_0.15_angstrom": {"Hf31": [9.31, 2.72, 7.67]}}, {"charge": "0", "unpaired_electrons": 1, "carriers": "on or beside the defect", "formation_energy_in_r2scan_ev": 9.15, "bonds_of_the_added_Bi": "O at 2.12, O at 2.14, O at 2.20, O at 2.26, O at 2.27, O at 2.37, O at 2.45 Å", "atoms_with_most_spin": [{"atom": "Bi108", "spin": 0.22}, {"atom": "O51", "spin": 0.19, "from_the_added_atom_angstrom": 2.1, "bonds": "Hf at 2.04, Bi at 2.12, Hf at 2.24 Å"}, {"atom": "O84", "spin": 0.12, "from_the_added_atom_angstrom": 2.1, "bonds": "Hf at 2.11, Bi at 2.14, Hf at 2.27, Hf at 2.44 Å"}, {"atom": "O73", "spin": 0.12, "from_the_added_atom_angstrom": 2.3, "bonds": "Hf at 2.14, Hf at 2.21, Bi at 2.26, Hf at 2.29 Å"}], "unpaired_electrons_tried_in_either_method": [1], "starts": {"HSE06": 1, "r²SCAN": 12}, "largest_force_ev_per_angstrom": 0.029, "relaxed_positions_of_atoms_that_moved_over_0.15_angstrom": {"Hf31": [9.3, 2.72, 7.66], "O42": [8.26, 4.95, 6.57], "O51": [8.82, 2.74, 2.89], "O63": [8.88, 1.93, 5.85], "O93": [0.89, 1.06, 7.02]}}, {"charge": "−1", "unpaired_electrons": 0, "carriers": "on or beside the defect", "lowest_of_the_charges_tried_at_fermi_levels": "above 1.79 eV and below 5.29 eV", "formation_energy_in_r2scan_ev": 10.15, "correction_included_in_hse06_ev": 0.1, "bonds_of_the_added_Bi": "O at 2.17, O at 2.18, O at 2.27, O at 2.40, O at 2.42, O at 2.47, O at 2.56 Å", "unpaired_electrons_tried_in_either_method": [0, 2], "starts": {"HSE06": 1, "r²SCAN": 20}, "largest_force_ev_per_angstrom": 0.017, "relaxed_positions_of_atoms_that_moved_over_0.15_angstrom": {"Hf31": [9.33, 2.71, 7.66], "O36": [5.82, 6.43, 6.58], "O42": [8.17, 4.99, 6.65], "O51": [8.9, 2.83, 2.68], "O56": [6.62, 1.93, 4.31], "O62": [0.49, 2.26, 4.33], "O63": [8.92, 1.77, 5.94], "O84": [8.19, 5.57, 3.88], "O93": [0.92, 1.05, 7.03], "Bi108": [9.15, 3.76, 4.63]}}, {"charge": "−2", "unpaired_electrons": 1, "carriers": "on or beside the defect", "lowest_of_the_charges_tried_at_fermi_levels": "above 5.29 eV", "formation_energy_in_r2scan_ev": 14.61, "correction_included_in_hse06_ev": 0.42, "bonds_of_the_added_Bi": "O at 2.15, O at 2.16, O at 2.36, O at 2.48 Å", "atoms_with_most_spin": [{"atom": "Bi108", "spin": 0.53}], "other_minima": [{"uncorrected_energy_over_this_in_hse06_ev": -0.37, "unpaired_electrons": 1, "carriers": "some trapped elsewhere in the film"}], "unpaired_electrons_tried_in_either_method": [1], "starts": {"HSE06": 2, "r²SCAN": 19}, "largest_force_ev_per_angstrom": 0.019, "relaxed_positions_of_atoms_that_moved_over_0.15_angstrom": {"Hf31": [9.6, 2.6, 7.55], "Hf35": [7.44, 0.55, 5.52], "O42": [8.19, 5.11, 6.68], "O51": [8.78, 2.77, 2.76], "O55": [8.55, 6.34, 1.46], "O60": [0.39, 5.19, 4.34], "O62": [0.57, 2.25, 4.28], "O63": [8.92, 1.71, 5.89], "O84": [8.29, 5.67, 3.83], "Bi108": [8.66, 3.72, 4.68]}}]}